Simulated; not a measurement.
{"formula": "Hf3MnCo8", "space_group": "R3m", "property": "electric field gradients and quadrupole couplings", "method": {"name": "r²SCAN", "program": "dft", "known_error": "In our tests on 74 crystals, none a known magnet or with a U, 83 quadrupole couplings lay typically 10% from the measured ones, but small ones can be far off, and in four salts with nearly degenerate d orbitals Fe's Mössbauer splittings were mostly 1.6 to 3 times too large."}, "notes": ["The gradients are for atoms at rest. Vzz is the tensor's principal value of largest size. A coupling is the size of eQVzz/h, for the isotope's tabulated quadrupole moment Q (Stone, IAEA, INDC(NDS)-0833, 2021). A site's number counts its element's sites in the structure's order.", "Spin–orbit coupling is left out, which can move the gradients at and beside Hf. In our tests it moved some heavy elements' by next to nothing, and Bi's in Bi₂Se₃ by over half.", "The gradients are those of the magnetic state, whose order, uneven filling of the orbitals or slight distortion can give a site a gradient or an asymmetry that the structure's symmetry forbids. Where it makes a site's atoms differ, the largest is given. An NQR line leaves out the hyperfine field of that order, which would split it.", "The remaining notes are on the crystal's structure and ground state.", "r²SCAN puts the magnetic metals Cr, Fe and Co too low in energy beside many of their compounds, so one that has been made can seem unstable, most of all where that element is among its competing phases.", "r²SCAN can give a metal moments that are too large, or that the real one lacks, and can choose the wrong order."], "caution": "Some of these results are doubtful; see the notes after them.", "structure": {"cell": {"a": 4.821, "c": 23.677}, "sites": [["Hf", "3a", 0, 0, 0], ["Hf", "3a", 0, 0, 0.1276], ["Hf", "3a", 0, 0, 0.5095], ["Mn", "3a", 0, 0, 0.6308], ["Co", "3a", 0, 0, 0.3162], ["Co", "3a", 0, 0, 0.8162], ["Co", "9b", 0.1669, 0.8331, 0.3995], ["Co", "9b", 0.1667, 0.8333, 0.9001]], "relaxed_in": "r²SCAN", "starting_structure": "a calculated one from the Alexandria database"}, "values": {"sites": {"Hf1": {"Vzz_1e21_V_per_m2": 0.04}, "Hf2": {"Vzz_1e21_V_per_m2": -2.2, "asymmetry": 0.0, "isotope": "177Hf", "quadrupole_coupling_size_MHz": 179, "highest_NQR_line_MHz": 38.4}, "Hf3": {"Vzz_1e21_V_per_m2": 0.92, "asymmetry": 0.0, "isotope": "177Hf", "quadrupole_coupling_size_MHz": 74.7, "highest_NQR_line_MHz": 16.0}, "Mn": {"Vzz_1e21_V_per_m2": -0.09, "asymmetry": 0.0, "isotope": "55Mn", "quadrupole_coupling_size_MHz": 0.719, "highest_NQR_line_MHz": 0.216}, "Co1": {"Vzz_1e21_V_per_m2": -4.86, "asymmetry": 0.0, "Vzz_axis": "along c", "isotope": "59Co", "quadrupole_coupling_size_MHz": 49.4, "highest_NQR_line_MHz": 10.6}, "Co2": {"Vzz_1e21_V_per_m2": -4.78, "asymmetry": 0.0, "Vzz_axis": "along c", "isotope": "59Co", "quadrupole_coupling_size_MHz": 48.5, "highest_NQR_line_MHz": 10.4}, "Co3": {"Vzz_1e21_V_per_m2": -4.61, "asymmetry": 0.34, "Vzz_axis": "at 36° to its shortest bond (to Co)", "isotope": "59Co", "quadrupole_coupling_size_MHz": 46.8, "highest_NQR_line_MHz": 9.91}, "Co4": {"Vzz_1e21_V_per_m2": -5.13, "asymmetry": 0.08, "Vzz_axis": "at 37° to its shortest bond (to Co)", "isotope": "59Co", "quadrupole_coupling_size_MHz": 52.1, "highest_NQR_line_MHz": 11.2}}}, "ground_state": {"method": "r²SCAN", "program": "dft", "energy_above_hull_meV_per_atom": 12, "magnetic_order": "ferromagnetic"}, "notes_on_the_results": {"notes": ["By Löwdin's projections, Co1's d orbitals hold 7.79 electrons, and dxy + dx²−y² − (dxz + dyz)/2 − dz² is −0.01, with z along the axis of Vzz; Co2's d orbitals hold 7.80 electrons, and dxy + dx²−y² − (dxz + dyz)/2 − dz² is 0.00, with z along the axis of Vzz; Co4's d orbitals hold 7.80 electrons, and dxy + dx²−y² − (dxz + dyz)/2 − dz² is −0.01, with z along the axis of Vzz. These counts move charge from anions to cations, so they compare only between sites with like neighbours, and to about 0.03 electron. A positive imbalance makes Vzz more positive, but uneven p orbitals, which aren't counted, often outweigh it.", "At Hf1, Hf2, Hf3 and Mn, a coarser mesh of k-points may change the gradient by up to a quarter, or by 0.04 × 10²¹ V/m² where it is small.", "At Hf1 the asymmetry comes out as 0.00, and 177Hf's coupling and highest NQR line as 2.97 and 0.637 MHz. Only Vzz is given as a value, and it shows only that the gradient is near zero, since in a metal so small a one may be mostly the k-mesh's noise."]}, "run_times": {"this_property": ["r²SCAN single point with electric field gradients, 2 runs (12 atoms, spin-polarised): 74 s (500 k-points) and 2.1 min (1,323 k-points) on 16 vCPUs (AMD EPYC).", "r²SCAN single point (12 atoms, 784 k-points, spin-polarised): 96 s on 16 vCPUs (AMD EPYC).", "Together these used 78 vCPU-minutes."]}}